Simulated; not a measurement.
{"formula": "EuF3", "space_group": "Pnma", "property": "relaxed structure and ground state", "method": {"name": "AM05", "program": "VASP 6.6.1", "in_general": "The crystal is relaxed with density functional theory in VASP, a plane-wave PAW code, using AM05, a GGA functional, with spin. DFT starts from a learned potential's guess (PET-MAD or PET-OMat) where that lies near the starting structure, and from the starting structure too where the guess goes far. A few collinear magnetic orders are tried wherever a moment survives, and the relaxation keeps the starting symmetry unless such an order lowers it. All this is at 0 K, for perfectly ordered crystals, without zero-point energy, spin–orbit coupling, a Hubbard U or long-range dispersion forces. VASP gives the energies, forces and stresses, and our own optimiser moves the atoms and the cell, with the stress corrected for the finite cutoff.", "caveats": ["The ground state's runs didn't search the filling of the open d or f shell, so a state of lower energy, perhaps with a gap, may have been missed."]}, "notes": ["Eu's 4f electrons are in the valence. Functionals often place such levels poorly, and we haven't tested AM05 on them."], "caution": "Some of these results are doubtful; see the notes after them.", "values": {"volume_Å3_per_atom": 12.74, "density_g_per_cm3": 6.81, "band_gap_eV": 0.0, "magnetic_order": "ferromagnetic", "net_spin_moment_μB_per_formula_unit": 6.0, "largest_atomic_spin_moment_μB": 5.94}, "structure": {"cell": {"a": 6.575, "b": 7.022, "c": 4.414}, "sites": [["Eu", "4c", 0.1333, 0.25, 0.0597], ["F", "4c", 0.4803, 0.25, 0.9195], ["F", "8d", 0.164, 0.5649, 0.8868]], "relaxed_in": "AM05", "starting_structure": "a measured one from the Crystallography Open Database", "before_relaxation": {"space_group": "Pnma", "cell": {"a": 6.616, "b": 7.013, "c": 4.392}, "sites": [["Eu", "4c", 0.135, 0.25, 0.063], ["F", "4c", 0.478, 0.25, 0.924], ["F", "8d", 0.171, 0.565, 0.893]]}}, "measured": ["Measured at an unlisted temperature: a = 6.616 Å, b = 7.013 Å and c = 4.392 Å (Journal of Alloys and Compounds 347, 1, 2002; COD 1532444). The relaxed volume is the same. In the measured cell, the relaxed fractional coordinates put every atom within 0.06 Å of its measured place."], "notes_on_the_results": {"notes": ["Relaxed EuF₃: space group Pnma, 16 atoms in the primitive cell, 12.74 Å³ per atom, 6.81 g/cm³", "Neighbours: Eu has 9 F at 2.34 to 2.51 Å. F1 has 3 Eu (1 at 2.34, 1 at 2.36 and 1 at 2.51 Å). F2 has 3 Eu (1 at 2.35 and 2 at 2.36 Å). The shortest Eu–Eu distance is 3.69 Å.", "Elemental F couldn't be calculated in AM05, so there is no formation energy.", "A moment of about 6 μB marks Eu as trivalent, or nearly so. The real trivalent ion has no moment in its ground state, since its orbital moment, which is left out here, cancels its spin. Functionals also tend to put its one empty majority-spin 4f level too low, which can make a gap far too narrow.", "Magnetism: ferromagnetic, with a net moment of 6.00 μB per formula unit (μ₀M = 1.372 T). The pairs that F bridges at over 140° are Eu–F–Eu at 4.42 Å (140°). The moments within atomic spheres, whose radii are about 0.4 of each atom's shortest bond and so grow with it, are Eu 5.94, F1 −0.03, F2 −0.03 μB.", "This is the lowest state found from 13 collinear starts. On the structure relaxed from parallel spins, rougher runs with fewer k-points give the states these energies in meV per Eu, by the share of Eu–Eu pairs that are opposed: parallel, 0; half at 3.69 Å, 1/4 at 3.96 Å, half at 4.28 Å and 1/6 at 4.42 Å, +18.9; none at 3.69 Å, half at 3.96 Å, none at 4.28 Å and 1/3 at 4.42 Å, +23; all at 3.69 Å, all at 3.96 Å, all at 4.28 Å and none at 4.42 Å, +27. With each relaxed and with the full k-points, the best other state of short period lies 22 meV per Eu higher. An order that turns over less often, as with two layers up and two down, or unevenly, as with one spin in four, lies closer to parallel spins, at +18.9 meV per Eu in the rougher runs, but isn't counted as the best other state. The list leaves out further states, from +31 up.", "Band gap (AM05): none, so it is a metal. The density of states at the Fermi level, averaged over about 0.1 eV, is 2.86 per eV per atom. Its spin polarisation is 100%, in favour of the majority spin. It is a half-metal: the minority spin has a gap of 5.23 eV, with the Fermi level 1.21 eV above the gap's lower edge."], "on_the_method": {"caveats": ["A moment of about 6 μB marks Eu as trivalent, or nearly so. The real trivalent ion has no moment in its ground state, since its orbital moment, which is left out here, cancels its spin. Functionals also tend to put its one empty majority-spin 4f level too low, which can make a gap far too narrow."]}}, "run_times": {"this_calculation": ["VASP, AM05 single point, 18 runs (spin-polarised): from 79 s (16 atoms, 24 k-points, light settings) to 6.0 h (64 atoms, 20 k-points, light settings) on 32 vCPUs, summing to 13 h.", "The learned potential PET-OMat, finite-difference Hessian to precondition DFT's relaxation, 2 runs: 10 s (16 atoms) and 15 s (32 atoms) on 4 vCPUs (AMD EPYC).", "VASP, AM05 relaxation, 2 runs (spin-polarised): 17 min (16 atoms, 120 k-points, 6 steps) and 42 min (32 atoms, 112 k-points, 3 steps) on 32 vCPUs.", "VASP, AM05 single point with band energies (16 atoms, 224 k-points, bands at 150 k-points, spin-polarised): 9.1 min on 32 vCPUs (Intel Xeon).", "Together these used 461 vCPU-hours."]}}